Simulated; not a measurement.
{"formula": "Sb2S3", "space_group": "Pnma", "property": "point defect", "of": {"defect": "interstitial H"}, "method": {"name": "r²SCAN+rVV10 supercell at one k-point, searched from several starting structures in PBEsol, corrected for its size, and set against HSE06's band edges, with the energies of the states that are stable or nearly so from a larger supercell of 120 atoms", "program": "VASP 6.6.1, with our DFT code for the band edges and the permittivity, and pydefect 0.10.1 for the correction", "known_error": "Hydrogen's levels were 0.07 eV from measured ones on average in eight semiconductors; formation energies were 0.5 eV off for Schottky and Frenkel pairs, nearly all in halides, and a like calculation of neutral oxygen vacancies was 0.8 eV off; those tests had no larger supercell."}, "notes": ["Charges from +1 to −1 were calculated, in a supercell of 60 atoms whose images lie 11.2 Å apart. There, at one mean-value k-point, away from Γ, VASP relaxed 22 defect structures with PBEsol, and then, with r²SCAN+rVV10, the best at each charge that the defect held. A relaxation stops, often at its first step in the second functional, once it is predicted to gain under 4 meV more in the first or 8 meV in the second, and that gain is counted. One that runs out of steps may have up to 50 meV left. The size correction (after Kumagai and Oba) uses a static permittivity of 11 to 124 by axis.", "Only its likeliest places were calculated, so a lower one may have been missed. Only the nearest neighbours are listed, so longer bonds may be left out.", "The remaining notes are on the crystal's structure and ground state.", "The gap in r²SCAN+rVV10 is typically 20 to 30% too narrow, by our tests."], "caution": "The crystal's structure or ground state is in some doubt; see the notes after the results.", "structure": {"cell": {"a": 11.472, "b": 3.841, "c": 11.215}, "sites": [["Sb", "4c", 0.029, 0.25, 0.1734], ["Sb", "4c", 0.3525, 0.25, 0.9652], ["S", "4c", 0.0496, 0.25, 0.6224], ["S", "4c", 0.2048, 0.25, 0.3092], ["S", "4c", 0.376, 0.25, 0.5607]], "relaxed_in": "r²SCAN+rVV10", "starting_structure": "a measured one from the Crystallography Open Database"}, "values": {"host_band_gap_eV": 1.82, "stable_charges": [1, -1], "transition_levels": [{"charges": "+1/-1", "above_valence_band_eV": 1.27, "below_conduction_band_eV": 0.56}], "formation_energy_with_fermi_level_at_valence_band_top_eV": {"+1": -0.07, "-1": 2.47}, "formation_energy_with_fermi_level_in_mid_gap_eV": 0.84, "growth_for_these_energies": {"favours_the_defect": "most", "chemical_potentials_from_elements_at_0_K_eV": {"H": -0.71}, "in_equilibrium_with": ["H₂ gas at 1000 K and 1 bar"]}}, "ground_state": {"method": "r²SCAN+rVV10", "program": "our DFT code", "energy_above_hull_meV_per_atom": 0, "magnetic_order": "none"}, "notes_on_the_results": {"notes": ["Aligned by the mean electrostatic potential, HSE06's valence-band top lies 0.21 eV below r²SCAN+rVV10's, and its conduction-band bottom 0.17 eV above r²SCAN+rVV10's, whose gap is 1.45 eV with the supercell's settings. These values leave out spin–orbit coupling, which narrows the ground state's gap by 0.05 eV. Unless it is said below, a deep level stays put while those edges move, so its depth changes by that edge's shift.", "With r²SCAN+rVV10, VASP also relaxed the states that are stable or nearly so in a larger supercell, of 120 atoms whose images lie 16.0 Å apart, and corrected them likewise. That changed their energies by −0.01 eV at +1 and +0.07 eV at −1. The results include those changes, while the structures and any other state's energy are the first cell's. Counting from the valence-band top, the first cell alone gave (+1/−1) at 1.23 eV.", "The level (+1/−1) takes more than one electron at once (negative U), and there the charge 0 lies 0.55 eV higher by a hydrogen-like estimate.", "At a charge of +1, it has 1 S at 1.32 Å. At a charge of −1, it has 1 Sb at 1.78 Å, and one Sb atom has moved 0.9 Å towards it.", "H₂ is taken as no richer than at 1000 K and 1 bar, and all else is at 0 K. Steam and hydrogen's other gaseous compounds are counted only as solids at 0 K, so in a crystal that hydrogen reduces easily the true formation energy is higher. With the Fermi level less than 0.07 eV above the valence-band top its energy is below zero, so it would form until it had pushed the Fermi level back.", "The remaining notes are on the crystal's structure and ground state.", "Only estimates put some other structures of this formula higher, so one may still be lower. They rest partly on a stored DFT result in ABINIT's r²SCAN, shifted by a fit to the scale of our DFT code's r²SCAN+rVV10, and partly on a structure that a learned potential relaxed, and DFT didn't."]}, "run_times": {"this_property": ["Our DFT code, r²SCAN single point, 2 runs (20 atoms): 10 s (20 k-points) and 14 s (90 k-points) on 4 vCPUs.", "Our DFT code, r²SCAN single point with band energies, 6 runs (20 atoms): from 13 s (48 k-points, bands at 4 k-points) to 35 s (20 k-points, bands at 16 k-points) on 4 vCPUs, summing to 2.1 min.", "Our DFT code, HSE06 single point with band energies (20 atoms, 32 k-points, bands at 2 k-points): 1.9 min on 32 vCPUs (AMD EPYC).", "Our DFT code, r²SCAN DFPT Γ-point phonons, permittivity and Born charges with their ground state (20 atoms, 32 k-points, further k-points of its own for the field's response): 2.3 min on 16 vCPUs (AMD EPYC).", "Our DFT code, r²SCAN DFPT Γ-point phonons with their ground state (20 atoms, 126 k-points): 2.0 min on 16 vCPUs (AMD EPYC).", "pydefect, finite-size charge corrections, 24 runs: 2 to 4 s each on 4 vCPUs, summing to 66 s.", "Its runs, timed or not, include those on the perfect crystal, and any on an element, but not those behind its hull of competing phases."]}}